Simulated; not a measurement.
{"formula": "Ca2RhIrO6", "space_group": "C2/m", "property": "orbital make-up of the electronic states", "method": {"name": "r²SCAN, with Löwdin's projections of the states", "program": "our DFT code", "known_error": "In our tests on 61 crystals, our DFT code and VASP agreed within 0.05 eV on a centre and 1 point on a share nine times in ten, but another choice of orbitals often changes a share by 10 to 60% of itself, and typically moves a centre by 0.1 eV, or by 0.3 for an early metal's d and 0.7 for a metal's p."}, "notes": ["Our DFT code projects the states on free atoms' orbitals, made orthogonal by Löwdin's method, and our own script averages over energy, so counts and shares are approximate.", "A shell's centre is the mean energy of the middle 80% of its filled states, over all its element's atoms, and its marks are the means around their 10% and 90% points. Its count includes its share of the bonds, so a formally empty shell has one too.", "What a shell has below the lowest energy that is counted, as in the 2s bands of N, O and F, is left out, so its count can be short.", "Energies are from the Fermi level, and states are counted down to −12 eV. A shell may have gaps between its marks, so its centre is a mean and needn't be a level. Weight in a distant band can pull a mark far out, and the centre too.", "Densities of states are of both spins, and are converged to about 5%, except beside narrow peaks and in dips. Those at the Fermi level are averaged over about 0.1 eV, so beside a steep edge they take in its tail.", "The rest of the states lies in shells that aren't named, such as most elements' outer s, or in no orbital, as between the atoms. Most metals' empty p shells aren't projected on, so their neighbours' counts and shares take in part of that weight.", "The empty d shell of Ca is projected on for the shares, and not for the counts.", "The d shell of Ca is wide enough to take in part of the neighbours' states, so its weight at the Fermi level can be too high.", "These states are calculated without spin–orbit coupling, which would split Ir 5d.", "The remaining notes are on the crystal's structure and ground state.", "Without a U, r²SCAN can turn an insulating oxide or halide with moments into a metal.", "The magnetic orders were compared without spin–orbit coupling, which is strong on Rh and Ir, and can change which is lowest.", "r²SCAN can give a metal moments that are too large, or that the real one lacks, and can choose the wrong order."], "caution": "The crystal's structure or ground state is in some doubt; see the notes after the results.", "structure": {"cell": {"a": 9.786, "b": 3.139, "c": 7.299, "beta": 90.09}, "sites": [["Ca", "4i", 0.2491, 0, 0.2427], ["Rh", "2a", 0, 0, 0], ["Ir", "2c", 0, 0, 0.5], ["O", "4i", 0.0772, 0, 0.7465], ["O", "4i", 0.3728, 0, 0.9492], ["O", "4i", 0.375, 0, 0.5526]], "relaxed_in": "r²SCAN", "starting_structure": "a calculated one from the Materials Project"}, "values": {"filled_shells": {"Rh 4d": {"electrons_per_atom": 7.1, "centre_eV": -3.13, "lower_mark_eV": -6.2, "upper_mark_eV": -0.5}, "Ir 5d": {"electrons_per_atom": 6.6, "centre_eV": -3.9, "lower_mark_eV": -7.2, "upper_mark_eV": -0.6}, "O 2p": {"electrons_per_atom": 5.0, "centre_eV": -4.04, "lower_mark_eV": -6.7, "upper_mark_eV": -1.4}}, "states_at_the_fermi_level_per_eV_per_atom": 0.23, "mean_states_per_eV_per_atom_in_ranges_from_the_fermi_level": {"−1.5 to 0 eV": 0.59, "−0.3 to 0 eV": 0.24, "0 to 0.3 eV": 0.25, "0 to 1.5 eV": 0.13}, "shares_at_the_fermi_level_percent": {"O 2p": 42, "Rh 4d": 40, "Ir 5d": 15, "Ca 3d": 1, "the rest": 3}, "states_at_the_fermi_level_per_eV_per_atom_of_its_element": {"Ca 3d": 0.012, "Rh 4d": 0.92, "Ir 5d": 0.34, "O 2p": 0.16}}, "ground_state": {"method": "r²SCAN", "program": "our DFT code", "energy_above_hull_meV_per_atom": 5, "magnetic_order": "ferromagnetic", "kind_of_order_is_decided_in_this_method": false}, "notes_on_the_results": {"notes": ["Within 1.5 eV of the Fermi level the density of states, per eV and atom and averaged over about 0.1 eV, is highest (0.77) at −0.65 eV. It stays above half of that from −1.53 to −0.28 eV, which reaches beyond those 1.5 eV. Within 1.5 eV of the Fermi level it is lowest (0.000) at +1.45 eV.", "The remaining notes are on the crystal's structure and ground state.", "The magnetic order is undecided, since the lowest states are too close to rank with confidence.", "Spin–orbit coupling takes the ground state's density of states at the Fermi level from 0.23 to 0.28 per eV per atom."]}, "run_times": {"this_property": ["Our DFT code, r²SCAN single point with density of states, 2 runs (10 atoms, 720 k-points, 4,356-point k-mesh for the density of states, spin-polarised): 89 to 92 s each on 16 vCPUs (AMD EPYC).", "Of these, the runs added for the analysis of the shells (methods run: r²SCAN) used 25 vCPU-minutes.", "Of these, the runs added for the analysis of the Fermi level (methods run: r²SCAN) used 24 vCPU-minutes.", "A calculation may also rest on runs that weren't added for it."]}}